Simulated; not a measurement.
{"formula": "CoPd", "space_group": "Cmmm", "property": "optical response and colour of a metal", "method": {"name": "r²SCAN", "program": "dft", "known_error": "In our tests on 21 metals, its reflectance near 633 nm missed the measured one by 4 percentage points in the median, but by 19 to 28 in copper, TiN and AuAl₂, and in an earlier test by 38 in VN."}, "notes": ["The spectrum is that of independent particles, without local fields or spin–orbit coupling. The free electrons' damping isn't calculated, but taken as 0.1 eV. The transitions between bands are smeared by 0.1 eV, and their lifetimes, which would smooth peaks and dips, are left out.", "A reflectance is a flat surface's at normal incidence, and the colour is that of its mirror reflection in daylight. They and ε are means over polarisations. The film is free-standing and has that mean ε, and the sunlight is AM1.5G. The sphere is far smaller than the wavelength, and a value for a range is a mean over photon energy.", "These are the figures of the magnetic order that is given, and can change much with that order. The plasma energy and colour can be far off if the moments are false.", "The lowest plasmon is taken as the first energy at which ε₁ rises through zero with an ε₂ under 2, or under 5 if that zero is sharp.", "The remaining notes are on the crystal's structure and ground state.", "r²SCAN puts the magnetic metals Cr, Fe and Co too low in energy beside many of their compounds, so one that has been made can seem unstable, most of all where that element is among its competing phases.", "r²SCAN can give a metal moments that are too large, or that the real one lacks, and can choose the wrong order."], "structure": {"cell": {"a": 5.716, "b": 6.863, "c": 2.693}, "sites": [["Co", "4g", 0.1984, 0, 0], ["Pd", "4j", 0, 0.2922, 0.5]], "relaxed_in": "r²SCAN", "starting_structure": "a calculated one from the Alexandria database"}, "values": {"unscreened_plasma_energy_of_free_electrons_eV": 5.79, "least_unscreened_plasma_energy_over_polarisations_eV": 5.49, "polarisation_of_plasmon_and_onset": "along c", "lowest_plasmon_eV": null, "interband_onset_eV": null, "reflectance_percent": {"450 nm": 60, "550 nm": 62, "633 nm": 62, "650 nm": 63}, "permittivity_at_633_nm": {"ε1": -6.5, "ε2": 24}, "interband_ε2": {"0.5 eV": 42, "0.75 eV": 36, "1 eV": 35, "1.25 eV": 35, "1.5 eV": 26, "2 eV": 23, "3 eV": 14, "5 eV": 5.6}, "plasmonic_quality_−ε1/ε2_at_633_nm": 0.27, "colour_CIELAB": {"L*": 83, "a*": 0, "b*": 2, "C*": 2}, "sunlight_absorbed_by_an_opaque_piece_percent": 34, "daylight_through_a_10_nm_film_percent": 18, "width_of_hyperbolic_range_eV": 0.0, "absorption_of_a_small_sphere_in_water_um2_per_um3": {"400 to 700 nm": 14, "700 to 1350 nm": 4.4}, "mean_interband_ε2_from_800_to_2500_nm": 34}, "ground_state": {"method": "r²SCAN", "program": "dft", "energy_above_hull_meV_per_atom": 75, "magnetic_order": "ferromagnetic"}, "notes_on_the_results": {"notes": ["The free electrons' plasma energy is 5.79 eV (5.5 along a, 5.6 along b and 6.3 along c). The plasmon is given for light polarised along c, where the crystal conducts best. That polarisation's ε₁ first rises through zero at 8.30 eV, but with an ε₂ of 2.2 that is too damped to count as a plasmon. With such a loss a zero counts only if its width is under a fifth of its energy, and this one's width is 6.39 eV. That polarisation has no plasmon up to 24 eV.", "For light polarised along c, the ε₂ of the transitions between bands is already over 1 at 0.3 eV, the lowest energy that is looked at, so no onset is given.", "At 633 nm, depending on the polarisation, it reflects 60% along a, 62% along b and 65% along c, a contrast of 5 points.", "The absorption of a small sphere of it in water has no strong, clear peak between 0.5 and 5 eV, but rises to 94 μm² per μm³ by 5 eV. The sphere's plasmon needs ε₁ near −3.5 and a small ε₂.", "From 7.53 eV to 7.75 eV, ε₁ is negative for one polarisation and positive for another. But to count as hyperbolic it has to be larger in size than ε₂ in both, and no such range is 0.05 eV wide. Within that stretch it comes nearest at 7.64 eV, where ε is −0.93 + 2.3i along a, 0.17 + 2.9i along b and −0.59 + 2.4i along c."]}, "run_times": {"this_property": ["r²SCAN single point with independent-particle optics (4 atoms, 4,032 k-points, 38 empty bands, spin-polarised): 10 min on 16 vCPUs (AMD EPYC)."]}}